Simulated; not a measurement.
{"material": "amorphous SiO₂/largely crystalline HfO₂ with an oxide layer of 50% Tl and 50% Y", "family": "dipole layers between amorphous silica and largely crystalline hafnia", "design": {"dopant": "Y", "codopant": "Tl", "share": 50}, "added_cations_1e14_per_cm2": {"Tl": 3.63, "Y": 3.63}, "method": "Learned potentials made this structure. NEP89 quenched the two films, and PET-MAD relaxed them, and then, with every mass set to 25 u, melted the middle of the stack at 5000 K, held it at 3200 K for 4.5 ps, cooled it to 1400 K in 9 ps and then to 100 K, and relaxed it. r²SCAN at 500 eV (PAW, Γ point, dipole correction) then relaxed it for up to 12 steps, towards 0.12 eV/Å. Atoms tagged 0 stayed where the potentials put them, and those tagged 2 moved as one body. The undoped stacks' and crystalline oxides' values were calculated beforehand in the DFT code, with the same PAW files. A threshold shift is the vacuum step of a blank, which is the same stack with a layer of HfO₂, less this stack's.", "check_against_measurements": "This method missed its check: for six elements, differences between mean shifts were 0.32 V off, where 0.25 was allowed and predicting no change gives 0.44. That supports a large change's direction, and not its size. The other quantities are unchecked. No measured shift was compared for Tl. Measured with Y alone, in other stacks: −0.14 V for 0.1 nm of its oxide, and −0.22 V for 0.7 nm (Zheng et al., IEEE Transactions on Electron Devices, 2022).", "limits": "There is no silicon channel, gate metal or fixed charge, and the layer was put at the interface by hand. The potentials have no explicit long-range electrostatics. PET-MAD's energies favour large dipoles more than r²SCAN's do, so it probably exaggerates differences between layers. The slab's free faces can set its gap. The melt's height is fixed by an assumed volume for each oxide, which the added thickness mostly repeats.", "note": "This is one small glass. Its step scatters from glass to glass by 0.6 to 1.2 V, depending on the layer, so only the mean of many is a prediction. A state's shares are as the DFT code divides it among the atoms, and another division would give other shares.", "zero_of_the_shifts": "The blank only adds HfO₂ to HfO₂, which should shift nothing, yet its vacuum step lies 0.26 ± 0.05 V from that of the stack with no layer, for an unknown cause. So the zero of these shifts is unsure by about that much, and those from the blank were mostly more negative than the measured ones.", "threshold_shift_of_all_cells_V": {"mean": -0.823, "standard_error": 0.08, "cells": 124, "mean_from_the_stack_with_no_layer": -0.56}, "r2SCAN": {"vacuum_step_hafnia_less_silica_eV": -1.232, "slab_gap_eV": 3.096, "highest_filled_state_shares": {"O": 0.62, "Si": 0.01, "Hf": 0.04, "Y": 0.0, "Tl": 0.33}, "lowest_empty_state_shares": {"O": 0.31, "Si": 0.02, "Hf": 0.03, "Y": 0.04, "Tl": 0.6}, "threshold_shift_V": -0.183, "largest_force_left_eV_per_angstrom": 0.498, "dopants": {"Tl": {"effective_coordination_number": 4.44, "oxygen_bond_angstrom": 2.731, "share_of_its_oxygens_on_Si": 0.7, "share_of_its_oxygens_on_Hf": 0.35}, "Y": {"effective_coordination_number": 4.6, "oxygen_bond_angstrom": 2.22, "share_of_its_oxygens_on_Si": 0.53, "share_of_its_oxygens_on_Hf": 0.53}}, "Si_O_Si_bridges": 40, "oxygens_on_one_Si": 16, "O_O_bonds": 0}, "structure_from_the_learned_potentials": {"cell_angstrom": [10.5, 10.5, 29.0], "elements": "O O O O O Si Si O Si Si Si O Si Si O O O Si O Si Si O O Si Si Si O O O O O Si O O O O O O O O Si O O O Si O O O O O O O O Si O O O Si Si O Si Si Si O Si O Si O O O O O Hf O O O Hf O Hf O O O O O O O Hf O O O Hf Hf O O O O Hf O O O O O O Hf Hf O Hf O Hf O O Hf O O Hf Hf O O Hf O Hf O Hf O Hf O Hf O O Hf O Hf O O Hf O O O O O O O Hf Hf O O O O O Y O Y O Y Tl Y O Tl Tl Tl", "tags": "1010110000001111001011010011000100110011101000010101110010110100101101102112222212121122122122212121111111122221112221122112111222121212212112111111111111111111", "positions_angstrom": [[9.232, 7.444, 10.153], [6.463, 9.793, 5.347], [8.535, 6.207, 12.358], [7.145, 3.904, 5.728], [8.208, 2.574, 15.557], [9.397, 0.747, 9.135], [5.062, 9.721, 6.185], [4.737, 3.018, 6.271], [2.286, 0.317, 6.265], [1.471, 7.931, 7.534], [6.609, 5.971, 8.62], [3.157, 4.156, 8.001], [2.204, 6.8, 11.303], [8.527, 6.093, 10.762], [1.183, 8.152, 9.083], [6.726, 4.216, 17.707], [5.326, 6.929, 8.246], [5.747, 4.28, 6.463], [3.522, 7.653, 11.212], [3.699, 2.698, 7.461], [0.041, 8.405, 10.18], [4.985, 0.674, 13.432], [3.79, 0.089, 5.629], [0.11, 2.486, 18.982], [8.681, 3.822, 6.296], [6.807, 9.943, 8.614], [10.021, 9.969, 10.009], [0.886, 7.858, 11.476], [4.597, 8.189, 6.075], [6.177, 4.528, 8.014], [0.676, 4.201, 8.64], [3.863, 1.922, 10.214], [8.748, 3.639, 7.916], [8.982, 10.395, 5.408], [2.0, 7.746, 14.487], [6.998, 5.998, 10.19], [1.889, 9.407, 6.976], [8.011, 6.479, 7.899], [9.821, 2.168, 9.842], [7.775, 0.703, 9.097], [2.165, 4.305, 9.279], [4.516, 2.015, 8.68], [3.445, 0.428, 10.586], [9.978, 0.842, 7.624], [9.97, 1.032, 6.008], [5.452, 10.163, 7.724], [8.366, 7.775, 5.585], [2.574, 3.018, 10.231], [2.732, 6.909, 7.281], [2.077, 5.834, 12.62], [0.962, 0.732, 5.4], [8.807, 7.822, 14.403], [3.346, 2.708, 13.674], [1.57, 6.228, 14.129], [9.45, 2.54, 5.649], [2.49, 1.681, 7.138], [2.481, 5.389, 15.184], [7.912, 9.303, 5.926], [5.466, 9.98, 14.494], [6.344, 9.274, 10.004], [9.066, 6.73, 6.64], [8.923, 6.271, 13.953], [4.341, 6.862, 6.936], [4.889, 5.607, 6.031], [4.803, 2.322, 13.074], [9.337, 5.275, 5.958], [9.744, 3.671, 9.181], [4.854, 2.422, 11.43], [0.046, 7.358, 6.97], [2.178, 5.692, 10.091], [9.281, 4.715, 10.334], [7.828, 9.237, 7.56], [9.565, 9.523, 22.113], [1.617, 6.018, 19.335], [0.774, 1.117, 18.332], [0.178, 0.773, 21.834], [6.897, 7.772, 23.204], [5.746, 2.523, 23.643], [4.306, 2.521, 22.124], [2.937, 9.514, 23.586], [9.267, 9.527, 19.998], [0.493, 6.023, 23.649], [6.786, 5.985, 19.488], [5.746, 6.026, 23.643], [6.849, 2.562, 19.648], [9.398, 2.402, 20.049], [6.898, 4.273, 23.209], [2.936, 6.017, 23.597], [1.494, 9.621, 19.78], [0.179, 4.271, 21.837], [9.563, 2.523, 22.116], [2.556, 7.829, 19.332], [2.9, 0.771, 21.638], [5.426, 4.271, 21.828], [2.937, 2.513, 23.602], [1.379, 8.248, 17.739], [9.564, 6.023, 22.112], [4.16, 6.07, 19.936], [0.494, 2.52, 23.653], [3.753, 0.89, 17.957], [0.997, 2.408, 15.641], [4.041, 2.521, 19.97], [5.1, 2.721, 16.205], [5.277, 2.462, 18.202], [6.697, 3.889, 15.446], [5.947, 3.26, 13.699], [0.015, 9.607, 18.297], [5.427, 7.769, 21.818], [4.309, 6.019, 22.123], [2.903, 7.759, 21.638], [8.185, 2.526, 23.581], [7.935, 7.733, 19.469], [6.279, 0.698, 17.984], [3.996, 9.527, 19.818], [1.646, 7.768, 23.223], [1.644, 4.268, 23.229], [8.153, 4.273, 21.624], [3.906, 4.294, 17.925], [5.37, 5.989, 17.994], [8.153, 0.777, 21.624], [6.894, 0.773, 23.207], [9.216, 5.935, 19.926], [2.618, 0.843, 19.546], [8.185, 9.523, 23.574], [2.84, 4.518, 19.609], [1.498, 2.938, 19.648], [7.716, 0.658, 19.538], [2.901, 4.26, 21.645], [0.495, 9.52, 23.65], [4.31, 9.519, 22.115], [9.813, 3.337, 17.863], [1.646, 0.769, 23.225], [8.855, 0.581, 17.928], [0.182, 7.773, 21.829], [7.989, 4.318, 19.427], [5.746, 9.523, 23.637], [8.185, 6.027, 23.576], [9.159, 8.08, 17.904], [8.156, 7.771, 21.622], [6.68, 9.397, 19.682], [6.538, 7.905, 17.658], [5.424, 0.773, 21.822], [9.766, 1.762, 16.351], [5.175, 9.514, 18.123], [4.75, 9.594, 15.939], [10.112, 10.187, 16.06], [5.072, 8.65, 13.611], [3.984, 7.624, 17.77], [10.496, 5.823, 14.151], [2.995, 3.333, 15.724], [7.041, 10.163, 14.747], [8.206, 8.953, 16.105], [5.35, 5.772, 15.981], [4.026, 7.426, 15.373], [8.204, 9.504, 12.556], [4.675, 9.362, 11.389], [7.965, 5.333, 14.807], [0.149, 6.026, 17.228], [1.278, 10.063, 14.226], [1.063, 2.979, 12.661]]}, "structure_after_r2SCAN": {"cell_angstrom": [10.5, 10.5, 29.0], "elements": "O O O O O Si Si O Si Si Si O Si Si O O O Si O Si Si O O Si Si Si O O O O O Si O O O O O O O O Si O O O Si O O O O O O O O Si O O O Si Si O Si Si Si O Si O Si O O O O O Hf O O O Hf O Hf O O O O O O O Hf O O O Hf Hf O O O O Hf O O O O O O Hf Hf O Hf O Hf O O Hf O O Hf Hf O O Hf O Hf O Hf O Hf O Hf O O Hf O Hf O O Hf O O O O O O O Hf Hf O O O O O Y O Y O Y Tl Y O Tl Tl Tl", "tags": "1010110000001111001011010011000100110011101000010101110010110100101101102112222212121122122122212121111111122221112221122112111222121212212112111111111111111111", "positions_angstrom": [[9.214, 7.466, 10.112], [6.463, 9.793, 5.347], [8.498, 6.236, 12.329], [7.145, 3.904, 5.728], [8.19, 3.399, 15.176], [9.385, 0.774, 9.12], [5.062, 9.721, 6.185], [4.737, 3.018, 6.271], [2.286, 0.317, 6.265], [1.471, 7.931, 7.534], [6.609, 5.971, 8.62], [3.157, 4.156, 8.001], [2.197, 6.84, 11.246], [8.512, 6.127, 10.735], [1.159, 8.196, 9.069], [6.794, 5.023, 17.444], [5.326, 6.929, 8.246], [5.747, 4.28, 6.463], [3.506, 7.687, 11.055], [3.699, 2.698, 7.461], [0.009, 8.426, 10.164], [5.286, 1.421, 13.49], [3.79, 0.089, 5.629], [0.129, 3.222, 18.585], [8.681, 3.822, 6.296], [6.807, 9.943, 8.614], [9.988, 9.997, 10.014], [0.874, 7.875, 11.44], [4.597, 8.189, 6.075], [6.177, 4.528, 8.014], [0.676, 4.201, 8.64], [3.927, 2.069, 10.239], [8.748, 3.639, 7.916], [8.982, 10.395, 5.408], [1.977, 8.073, 14.263], [6.981, 6.014, 10.183], [1.889, 9.407, 6.976], [8.011, 6.479, 7.899], [9.793, 2.187, 9.841], [7.76, 0.731, 9.069], [2.158, 4.31, 9.272], [4.516, 2.015, 8.68], [3.605, 0.588, 10.726], [9.978, 0.842, 7.624], [9.97, 1.032, 6.008], [5.452, 10.163, 7.724], [8.366, 7.775, 5.585], [2.568, 3.036, 10.206], [2.732, 6.909, 7.281], [2.163, 5.973, 12.614], [0.962, 0.732, 5.4], [9.178, 8.442, 13.753], [3.404, 3.228, 13.57], [1.614, 6.506, 14.06], [9.45, 2.54, 5.649], [2.49, 1.681, 7.138], [2.424, 5.752, 15.222], [7.912, 9.303, 5.926], [5.5, 10.583, 14.38], [6.419, 9.281, 10.014], [9.066, 6.73, 6.64], [9.061, 6.834, 13.728], [4.341, 6.862, 6.936], [4.889, 5.607, 6.031], [4.89, 2.949, 12.961], [9.337, 5.275, 5.958], [9.738, 3.695, 9.184], [4.916, 2.809, 11.316], [0.046, 7.358, 6.97], [2.138, 5.702, 10.074], [9.264, 4.749, 10.314], [7.828, 9.237, 7.56], [9.636, 10.315, 21.811], [1.698, 6.812, 19.01], [0.832, 1.836, 18.019], [0.248, 1.566, 21.531], [6.967, 8.565, 22.902], [5.816, 3.315, 23.341], [4.376, 3.313, 21.822], [3.008, 10.307, 23.284], [9.317, 10.302, 19.679], [0.564, 6.816, 23.347], [6.851, 6.742, 19.279], [5.816, 6.819, 23.341], [6.915, 3.357, 19.384], [9.481, 3.273, 19.738], [6.968, 5.066, 22.907], [3.006, 6.81, 23.295], [1.523, 10.392, 19.469], [0.249, 5.064, 21.534], [9.633, 3.316, 21.814], [2.581, 8.644, 19.032], [2.971, 1.564, 21.336], [5.496, 5.063, 21.525], [3.007, 3.306, 23.3], [1.464, 9.044, 17.389], [9.634, 6.816, 21.81], [4.232, 6.809, 19.666], [0.564, 3.313, 23.351], [3.636, 1.998, 17.521], [0.931, 2.871, 15.272], [4.096, 3.3, 19.711], [5.251, 3.52, 15.945], [5.339, 3.29, 17.956], [6.686, 4.735, 15.176], [5.962, 4.079, 13.424], [0.024, 10.352, 17.94], [5.498, 8.562, 21.516], [4.379, 6.812, 21.821], [2.974, 8.551, 21.335], [8.255, 3.319, 23.279], [8.009, 8.483, 19.196], [6.239, 1.467, 17.791], [4.037, 10.411, 19.419], [1.716, 8.561, 22.92], [1.714, 5.06, 22.927], [8.224, 5.065, 21.322], [3.998, 5.038, 17.687], [5.429, 6.715, 17.787], [8.224, 1.57, 21.322], [6.965, 1.566, 22.904], [9.309, 6.7, 19.622], [2.661, 1.639, 19.2], [8.255, 10.316, 23.272], [2.885, 5.278, 19.329], [1.53, 3.734, 19.23], [7.744, 1.432, 19.268], [2.971, 5.053, 21.343], [0.565, 10.313, 23.348], [4.381, 10.312, 21.813], [9.872, 4.066, 17.442], [1.716, 1.561, 22.922], [8.93, 1.526, 17.736], [0.252, 8.566, 21.526], [8.065, 5.093, 19.161], [5.816, 10.315, 23.334], [8.256, 6.819, 23.274], [9.209, 8.777, 17.62], [8.226, 8.563, 21.319], [6.75, 10.129, 19.411], [6.611, 8.568, 17.409], [5.494, 1.565, 21.52], [9.65, 2.396, 15.989], [5.33, 10.184, 17.843], [4.726, 10.295, 15.8], [9.906, 10.756, 15.809], [4.957, 9.299, 13.496], [4.046, 8.351, 17.56], [10.521, 6.171, 14.038], [2.996, 3.651, 15.652], [7.084, 10.474, 14.647], [8.269, 9.055, 15.668], [5.351, 6.583, 15.742], [3.908, 8.113, 15.281], [8.092, 10.874, 12.29], [4.672, 9.357, 11.279], [8.008, 6.456, 14.906], [0.21, 6.704, 17.056], [0.805, 10.087, 13.714], [1.041, 3.242, 12.672]]}, "run_times": ["melt and quench of 2 cells with the learned potential PET-MAD, 64 runs (160 atoms): 2,143 to 5,660 s each on 4 vCPUs (AMD EPYC, Intel Xeon).", "r²SCAN relaxation, 124 runs (160 atoms): 97 to 1,588 s each on 16 vCPUs (AMD EPYC, Intel Xeon).", "HSE06 single point, 4 runs (160 atoms): 531 to 1,010 s each on 16 vCPUs (AMD EPYC, Intel Xeon)."]}